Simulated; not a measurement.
{"formula": "SrPdAl11", "space_group": "C2/m", "property": "orbital make-up of the electronic states", "method": {"name": "r²SCAN, with Löwdin's projections of the states", "program": "our DFT code", "known_error": "In our tests on 61 crystals, our DFT code and VASP agreed within 0.05 eV on a centre and 1 point on a share nine times in ten, but another choice of orbitals often changes a share by 10 to 60% of itself, and typically moves a centre by 0.1 eV, or by 0.3 for an early metal's d and 0.7 for a metal's p."}, "notes": ["Our DFT code projects the states on free atoms' orbitals, made orthogonal by Löwdin's method, and our own script averages over energy, so counts and shares are approximate.", "A shell's centre is the mean energy of the middle 80% of its filled states, over all its element's atoms, and its marks are the means around their 10% and 90% points. Its count includes its share of the bonds, so a formally empty shell has one too.", "Energies are from the Fermi level, and states are counted down to −12 eV, or −17 for Al 3p. A shell may have gaps between its marks, so its centre is a mean and needn't be a level. Weight in a distant band can pull a mark far out, and the centre too.", "Densities of states are of both spins, and are converged to about 5%, except beside narrow peaks and in dips. Those at the Fermi level are averaged over about 0.1 eV, so beside a steep edge they take in its tail.", "The rest of the states lies in shells that aren't named, such as most elements' outer s, or in no orbital, as between the atoms. Most metals' empty p shells aren't projected on, so their neighbours' counts and shares take in part of that weight.", "The empty d shell of Sr is projected on for the shares, and not for the counts.", "The d shell of Sr is wide enough to take in part of the neighbours' states, so its weight at the Fermi level can be too high."], "values": {"filled_shells": {"Pd 4d": {"electrons_per_atom": 9.3, "centre_eV": -4.57, "lower_mark_eV": -6.0, "upper_mark_eV": -2.7}, "Al 3p": {"electrons_per_atom": 2.2, "centre_eV": -4.17, "lower_mark_eV": -8.5, "upper_mark_eV": -0.9}}, "states_at_the_fermi_level_per_eV_per_atom": 0.34, "mean_states_per_eV_per_atom_in_ranges_from_the_fermi_level": {"−1.5 to 0 eV": 0.33, "−0.3 to 0 eV": 0.34, "0 to 0.3 eV": 0.37, "0 to 1.5 eV": 0.41}, "shares_at_the_fermi_level_percent": {"Al 3p": 57, "Sr 4d": 7, "Pd 4d": 4, "the rest": 33}, "states_at_the_fermi_level_per_eV_per_atom_of_its_element": {"Sr 4d": 0.3, "Pd 4d": 0.18, "Al 3p": 0.23}}, "structure": {"cell": {"a": 5.21, "b": 12.895, "c": 7.245, "beta": 109.6}, "sites": [["Sr", "2a", 0, 0, 0], ["Pd", "2d", 0, 0.5, 0.5], ["Al", "2c", 0, 0, 0.5], ["Al", "4e", 0.25, 0.25, 0], ["Al", "8j", 0.1114, 0.3881, 0.2325], ["Al", "8j", 0.1725, 0.178, 0.3566]], "relaxed_in": "r²SCAN", "starting_structure": "a calculated one from the Alexandria database"}, "ground_state": {"method": "r²SCAN", "program": "our DFT code", "energy_above_hull_meV_per_atom": 53, "magnetic_order": "none"}, "notes_on_the_results": {"notes": ["Within 1.5 eV of the Fermi level the density of states, per eV and atom and averaged over about 0.1 eV, is highest (0.44) at +1.30 eV. Within 1.5 eV of the Fermi level it is lowest (0.29) at −1.35 eV."]}, "run_times": {"this_property": ["Our DFT code, r²SCAN single point with density of states, 2 runs (13 atoms, 320 k-points, 1,960-point k-mesh for the density of states): 40 to 44 s each on 16 vCPUs (AMD EPYC).", "Of these, the runs added for the analysis of the shells (methods run: r²SCAN) used 11 vCPU-minutes.", "Of these, the runs added for the analysis of the Fermi level (methods run: r²SCAN) used 12 vCPU-minutes.", "A calculation may also rest on runs that weren't added for it."]}}